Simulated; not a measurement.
{"formula": "BaCuSb3", "space_group": "Cmcm", "property": "Bader charges", "method": {"name": "r²SCAN+rVV10, with Bader's analysis of the density", "program": "our DFT code", "known_error": "In our tests on over 100 crystals, our DFT code's and VASP's mean charges of an element differed by 0.01 e in the median, and by about 0.3 e at most, in perchlorates, where our DFT code's match a calculation with all the electrons."}, "notes": ["Sites are numbered by element in the order of the structure's list, and are given only where an element's atoms differ by 0.05 e or more.", "A Bader charge is not an oxidation state: in a salt it's usually smaller, and in an alloy it also counts how the atoms share the space.", "Our own script averages the atoms' charges, and gives any maximum of the density on a bond between two like atoms of a non-metal or metalloid to those atoms.", "Electrons between the atoms, as in an electride, count as an atom's unless the density has a maximum there.", "The values leave out spin–orbit coupling."], "structure": {"cell": {"a": 7.704, "b": 9.983, "c": 7.213}, "sites": [["Ba", "4c", 0, 0.2325, 0.25], ["Cu", "4c", 0, 0.6164, 0.25], ["Sb", "4c", 0, 0.8798, 0.25], ["Sb", "8e", 0.2894, 0, 0]], "relaxed_in": "r²SCAN+rVV10", "starting_structure": "a calculated one from the Alexandria database"}, "values": {"mean_charges_e": {"Ba": 1.31, "Cu": -0.1, "Sb": -0.4}, "charges_of_unlike_sites_e": {"Sb1": -0.34, "Sb2": -0.44}, "mean_basin_volumes_Å3": {"Ba": 27.4, "Cu": 16.9, "Sb": 31.4}}, "ground_state": {"method": "r²SCAN+rVV10", "program": "our DFT code", "energy_above_hull_meV_per_atom": 65, "magnetic_order": "none"}, "notes_on_the_results": {"notes": ["The remaining notes are on the crystal's structure and ground state.", "The crystal's relaxation began in space group P2_1/m with 10 atoms in the primitive cell, and ended within 0.03 Å of the higher symmetry of space group Cmcm."]}, "run_times": {"this_property": ["Our DFT code, r²SCAN+rVV10 single point with Bader charges (10 atoms, 320 k-points): 21 s on 16 vCPUs (AMD EPYC)."]}}